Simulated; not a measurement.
{"what": "The passage of one Ir atom through monolayer 1H-MoSe₂ with one Mo vacancy.", "series": ["Metals through monolayer 1H-MoSe₂ with one Mo vacancy (the metal changes)", "Ir through openings in monolayer 1H-MoSe₂ (the opening changes)", "Ir through sheets with one metal vacancy (the sheet changes)"], "method": "Plane-wave PAW DFT in our DFT code, with a smooth cutoff about 570 eV, Gaussian smearing of 0.01 eV, a dipole correction and a search for lower electronic states at each minimum and top. Structures, and every value that names no other method, are from r²SCAN+rVV10 on Γ alone, at its own lattice constant. The values of HSE06+rVV10, rev-vdW-DF2, RPBE are single points at those structures, and not their own minima or saddles. HSE06's rVV10 has our DFT code's own fitted damping. RPBE has no dispersion. Each value under energies includes the change that r²SCAN+rVV10 gave on a Γ-centred 3×3 k-mesh. The periodic cell is neutral, with one guest, and the sheet free-standing, with no substrate, metal film or field. Energies are static, with no zero-point or thermal terms, and with collinear spin and no spin–orbit coupling.", "search": "The learned potential PET-MAD-S 1.6 proposed the structures: it dropped the atom on up to ten spots of each face (or of one, where they're alike) and put it at 16 random places in the sheet, all within 2.5 Å of the defect's middle, and relaxed 1 way through, of which 1 had its minima relaxed in DFT. The minima and tops given here were then relaxed in r²SCAN+rVV10, with every atom free and the cell fixed, the tops by a climbing elastic band. The atom was also dropped into the widest channel, and straight over the potential's best landing, in r²SCAN+rVV10 itself. The path is the lowest over all those hops, which may be joined through copies by symmetry. Hops that looked far lower than the highest weren't climbed. No path was tried on which the atom stays behind in place of one of the sheet's, so a lower route may exist.", "lab_check": "The barriers are unchecked, as we found no measured one for a metal's passage through a known opening. Against related measurements, mostly on supported sheets or bulk crystals, r²SCAN+rVV10 missed two of our marks. Taking a top under the free atom's energy plus 0.3 eV as passable, it gave 4 of 5 reported outcomes (3 of them inferred with DFT's help), but not the only one that was blocked, Au at bilayer silica. For K on graphene it gave a binding 46% (0.46 eV) stronger, and a height just over 7% lower, than those on graphite, against marks of 25% and 7%. It met our marks on 6 bond lengths in graphene's holes (1.2% off on average; 4 are EXAFS fits of N-doped carbon powders) and on adatoms' sites and magnetism (5 of 6 right, but not Co's site).", "known_errors": "The search can miss a lower path or minimum. A second one, with other random starts and twice the effort, moved 5 of 58 random cases' barriers by over 0.1 eV: one down by 0.4 eV (53%), and four up by 8 to 14%. Another learned potential led DFT to a barrier over 0.1 eV lower in 2 of 27 (by 4 to 5%), and to such a deeper minimum in 1 of 28 (by 7% of its binding). Cells about twice as large moved 10 barriers by 0.05 eV on average (1.5% of their mean, but 45% of the smallest), and their binding energies by up to 7%, though the cases that depend most on the k-mesh weren't among them. In 4 cases VASP, on the same structures, differed by up to 0.02 eV in the barrier (at most 8%) and up to 0.13 eV in the binding energy (29% of that one).", "definitions": "A minimum counts if the guest has pulled none of the sheet's atoms from its place and lies within 3.3 Å of the defect's axis, or else only where no other was found. A landing is the lowest such one that an atom dropped from that side relaxed into, which can lie within the sheet, or at which the proposed paths stopped at over 2.2 Å from the middle on that side, if the way from there has the same top. A barrier is the path's top over that landing, so it leaves out the energy to get away again afterwards. The binding energy is the free atom's and the empty sheet's, less that of the deepest minimum that counts, which needn't lie on the path. A height is over the sheet's middle plane, as that lies about the atom. The solid metal is fcc Ir.", "empty_sheet": {"cell": "Mo26Se54", "unstrained_lattice_constant_A": 3.304, "faces_are_alike": true, "widest_straight_channel_radius_to_the_nuclei_A": 1.9, "cell_moment_muB": {"r²SCAN+rVV10": 4.0, "HSE06+rVV10": 4.0, "rev-vdW-DF2": 4.0, "RPBE": 4.0}, "highest_filled_and_lowest_empty_level_from_the_upper_vacuum_eV": {"r²SCAN+rVV10": [-5.33, -4.96], "HSE06+rVV10": [-5.62, -4.79]}, "about": "This is the lowest form that was found from starts near the plain cut. One whose atoms have hopped to other sites could be lower.", "largest_move_as_the_opening_relaxed_A": 0.11}, "free_atom_moment_muB": {"r²SCAN+rVV10": 3.0, "HSE06+rVV10": 3.0, "rev-vdW-DF2": 3.0, "RPBE": 3.0}, "outcome": "A trap lies on the path, out of which the atom has to climb about 4.5 eV in r²SCAN+rVV10, more than the barrier from above. In r²SCAN+rVV10 the opening holds the atom 7.4 eV more tightly than the perfect sheet does, so getting away costs more than passing.", "energies": {"barrier_from_above_eV": {"r²SCAN+rVV10": 0.12, "HSE06+rVV10": 0.21, "rev-vdW-DF2": 0.12, "RPBE": 0.14}, "binding_energy_eV": {"r²SCAN+rVV10": 10.29, "HSE06+rVV10": 10.73, "rev-vdW-DF2": 10.24, "RPBE": 8.96}, "top_over_the_free_atom_eV": {"r²SCAN+rVV10": -5.77, "HSE06+rVV10": -5.57, "rev-vdW-DF2": -5.87, "RPBE": -4.82}, "top_over_the_deepest_minimum_eV": {"r²SCAN+rVV10": 4.52, "HSE06+rVV10": 5.15, "rev-vdW-DF2": 4.38, "RPBE": 4.14}, "deepest_minimum_over_the_solid_metal_eV": {"r²SCAN+rVV10": -2.71}, "top_over_the_solid_metal_eV": {"r²SCAN+rVV10": 1.81}, "deepest_minimum_over_an_adatom_on_the_perfect_sheet_eV": {"r²SCAN+rVV10": -7.39, "HSE06+rVV10": -7.92, "rev-vdW-DF2": -7.09, "RPBE": -6.77}, "top_over_an_adatom_on_the_perfect_sheet_eV": {"r²SCAN+rVV10": -2.87, "HSE06+rVV10": -2.77, "rev-vdW-DF2": -2.71, "RPBE": -2.63}}, "agreement": {"barrier_from_above": "The 4 functionals span 0.09 eV (75% of r²SCAN+rVV10's value), and agree on the sign.", "binding_energy": "The 4 functionals span 1.77 eV (17% of r²SCAN+rVV10's value), and agree on the sign.", "top_over_the_free_atom": "The 4 functionals span 1.05 eV (18% of r²SCAN+rVV10's value), and agree on the sign."}, "landing_from_above": {"height_A": 2.41, "nearest_neighbours_A": {"Se": [2.28, 2.28, 2.28]}, "guest_hirshfeld_moment_muB": 0.09, "guest_bader_charge_e": 0.08, "largest_move_of_a_sheet_atom_A": 0.43, "cell_moment_muB": {"r²SCAN+rVV10": 3.0, "HSE06+rVV10": 3.0, "rev-vdW-DF2": 1.0, "RPBE": 1.0}, "highest_filled_and_lowest_empty_level_from_the_upper_vacuum_eV": {"r²SCAN+rVV10": [-5.04, -4.64], "HSE06+rVV10": [-5.32, -4.44]}}, "deepest_minimum": {"height_A": -0.0, "nearest_neighbours_A": {"Se": [2.45, 2.45, 2.51, 2.51, 2.53, 2.53], "Mo": [3.04, 3.13]}, "guest_hirshfeld_moment_muB": 0.17, "guest_bader_charge_e": 0.08, "largest_move_of_a_sheet_atom_A": 0.19, "cell_moment_muB": {"r²SCAN+rVV10": 1.0, "HSE06+rVV10": 1.0, "rev-vdW-DF2": 1.0, "RPBE": 1.0}, "highest_filled_and_lowest_empty_level_from_the_upper_vacuum_eV": {"r²SCAN+rVV10": [-4.76, -4.26], "HSE06+rVV10": [-5.08, -4.1]}}, "top_of_the_path": {"height_A": 2.08, "nearest_neighbours_A": {"Se": [2.28, 2.28, 2.28]}, "guest_hirshfeld_moment_muB": 0.36, "guest_bader_charge_e": 0.04, "largest_move_of_a_sheet_atom_A": 0.55, "cell_moment_muB": {"r²SCAN+rVV10": 3.0, "HSE06+rVV10": 3.0, "rev-vdW-DF2": 3.0, "RPBE": 3.0}, "highest_filled_and_lowest_empty_level_from_the_upper_vacuum_eV": {"r²SCAN+rVV10": [-5.14, -4.69], "HSE06+rVV10": [-5.4, -4.56]}, "energy_of_bending_the_sheet_alone_eV": 0.79}, "path": {"about": "From above to below, in r²SCAN+rVV10, without the finer mesh. Energies count from the landing from above, and the images' include the smearing's entropy.", "steps": [{"minimum_eV": 0.0, "height_A": 2.41, "nearest_neighbours_A": {"Se": [2.28, 2.28, 2.28]}}, {"hop": "climbed", "top_eV": 0.1, "images_height_A": [2.41, 2.08, 1.23, 0.43, 0.01, 0.03, 0.26], "images_eV": [0.0, 0.1, -1.23, -3.39, -4.11, -4.31, -4.1], "images_cell_moment_muB": [3.0, 3.0, 3.0, 3.0, 3.0, 1.0, 1.0], "its_dips_relaxed": [{"minimum_eV": -4.39, "height_A": 0.0, "nearest_neighbours_A": {"Se": [2.45, 2.45, 2.51, 2.51, 2.53, 2.53], "Mo": [3.04, 3.14]}}]}, {"minimum_eV": -4.1, "height_A": 0.26, "nearest_neighbours_A": {"Se": [2.4, 2.43, 2.45, 2.51, 2.52], "Mo": [2.91, 3.0]}}, {"hop": "climbed", "top_eV": -4.02, "images_height_A": [0.26, 0.2, 0.11, 0.02, -0.0], "images_eV": [-4.1, -4.02, -4.14, -4.34, -4.39], "images_cell_moment_muB": [1.0, 1.0, 1.0, 1.0, 1.0]}, {"minimum_eV": -4.39, "height_A": -0.0, "nearest_neighbours_A": {"Se": [2.45, 2.45, 2.51, 2.51, 2.53, 2.53], "Mo": [3.04, 3.13]}}, {"hop": "a copy of another by symmetry", "top_eV": -4.02, "images_height_A": [0.0, -0.02, -0.11, -0.2, -0.26], "images_eV": [-4.39, -4.34, -4.14, -4.02, -4.1], "images_cell_moment_muB": [1.0, 1.0, 1.0, 1.0, 1.0]}, {"minimum_eV": -4.1, "height_A": -0.26, "nearest_neighbours_A": {"Se": [2.4, 2.43, 2.45, 2.51, 2.52], "Mo": [2.91, 3.0]}}, {"hop": "a copy of another by symmetry", "top_eV": 0.1, "images_height_A": [-0.26, -0.03, -0.01, -0.43, -1.23, -2.08, -2.41], "images_eV": [-4.1, -4.31, -4.11, -3.39, -1.23, 0.1, 0.0], "images_cell_moment_muB": [1.0, 1.0, 3.0, 3.0, 3.0, 3.0, 3.0], "its_dips_relaxed": [{"minimum_eV": -4.39, "height_A": -0.0, "nearest_neighbours_A": {"Se": [2.45, 2.45, 2.51, 2.51, 2.53, 2.53], "Mo": [3.04, 3.14]}}]}, {"minimum_eV": 0.0, "height_A": -2.41, "nearest_neighbours_A": {"Se": [2.28, 2.28, 2.28]}}], "crosses_this_far_from_the_axis_A": 0.3}, "structures": {"about": "Cartesian positions in Å, from r²SCAN+rVV10, of the guest and of 24 of the sheet's atoms about its way.", "cell": [[14.866, 8.583, 0.0], [-14.866, 8.583, 0.0], [0.0, 0.0, 17.0]], "empty": ["Mo 3.31 0.01 0.00", "Se 4.94 -0.96 1.66", "Se 4.94 -0.96 -1.66", "Se -3.25 1.88 1.64", "Se -3.25 1.88 -1.64", "Se 1.57 -0.91 1.59", "Se 1.57 -0.91 -1.59", "Mo -1.61 2.92 0.00", "Se 0.03 1.91 1.59", "Se 0.03 1.91 -1.59", "Se -1.64 4.80 1.67", "Se -1.64 4.80 -1.67", "Mo 1.69 2.92 0.00", "Se 3.31 1.91 1.66", "Se 3.31 1.91 -1.66", "Mo -1.68 -2.93 0.00", "Se 0.00 -3.82 1.66", "Se 0.00 -3.82 -1.66", "Mo 1.65 -2.88 0.00", "Se 3.30 -3.80 1.66", "Se 3.30 -3.80 -1.66", "Mo -3.33 -0.07 0.00", "Se -1.64 -0.98 1.59", "Se -1.64 -0.98 -1.59"], "landing_from_above": ["Ir 0.00 0.00 2.53", "Mo 3.37 0.00 0.02", "Se 5.03 -0.97 1.67", "Se 4.96 -0.96 -1.67", "Se -3.33 1.92 1.67", "Se -3.28 1.89 -1.65", "Se 1.88 -1.09 1.83", "Se 1.59 -0.92 -1.46", "Mo -1.69 2.92 0.02", "Se 0.00 2.17 1.83", "Se 0.00 1.84 -1.46", "Se -1.68 4.84 1.67", "Se -1.65 4.77 -1.67", "Mo 1.69 2.92 0.02", "Se 3.33 1.92 1.67", "Se 3.28 1.89 -1.65", "Mo -1.68 -2.92 0.02", "Se 0.00 -3.84 1.67", "Se 0.00 -3.79 -1.65", "Mo 1.68 -2.92 0.02", "Se 3.35 -3.87 1.67", "Se 3.31 -3.81 -1.67", "Mo -3.37 0.00 0.02", "Se -1.88 -1.09 1.83", "Se -1.59 -0.92 -1.46"], "deepest_minimum": ["Ir 0.07 0.31 0.00", "Mo 3.32 -0.01 0.00", "Se 4.94 -0.96 1.67", "Se 4.94 -0.96 -1.67", "Se -3.29 1.91 1.65", "Se -3.29 1.91 -1.65", "Se 1.57 -0.96 1.57", "Se 1.57 -0.96 -1.57", "Mo -1.65 2.92 0.00", "Se 0.00 2.05 1.71", "Se 0.00 2.05 -1.71", "Se -1.66 4.82 1.66", "Se -1.66 4.82 -1.66", "Mo 1.65 2.91 0.00", "Se 3.30 1.90 1.65", "Se 3.30 1.90 -1.65", "Mo -1.63 -2.98 0.00", "Se 0.00 -3.89 1.68", "Se 0.00 -3.89 -1.68", "Mo 1.64 -3.00 0.00", "Se 3.31 -3.83 1.68", "Se 3.31 -3.83 -1.68", "Mo -3.36 -0.01 0.00", "Se -1.53 -0.91 1.53", "Se -1.53 -0.91 -1.53"], "top_of_the_path": ["Ir 0.00 0.00 2.23", "Mo 3.36 -0.01 0.04", "Se 5.05 -0.97 1.66", "Se 4.95 -0.96 -1.66", "Se -3.33 1.92 1.67", "Se -3.26 1.88 -1.63", "Se 1.96 -1.13 1.91", "Se 1.60 -0.93 -1.46", "Mo -1.67 2.92 0.04", "Se 0.00 2.26 1.91", "Se 0.00 1.85 -1.46", "Se -1.68 4.86 1.66", "Se -1.65 4.77 -1.66", "Mo 1.67 2.92 0.04", "Se 3.33 1.93 1.67", "Se 3.26 1.88 -1.63", "Mo -1.69 -2.90 0.04", "Se 0.00 -3.85 1.67", "Se 0.00 -3.77 -1.63", "Mo 1.69 -2.90 0.04", "Se 3.36 -3.88 1.66", "Se 3.30 -3.81 -1.66", "Mo -3.36 -0.01 0.04", "Se -1.96 -1.13 1.91", "Se -1.60 -0.93 -1.47"]}, "run_times": ["relaxation with r²SCAN+rVV10 in our DFT code (3 atoms): 7 s on 8 vCPUs (AMD EPYC).", "starting structures, relaxed by the learned potential PET-MAD-S 1.6 (80 atoms): 45 s on 4 vCPUs (AMD EPYC).", "r²SCAN+rVV10 relaxations in our DFT code, with searches for lower electronic states, 28 runs (80 to 81 atoms): 198 to 1,303 s each on 16 vCPUs (AMD EPYC, Intel Xeon).", "a search for resting places and paths, by the learned potential PET-MAD-S 1.6 (81 atoms): 196 s on 8 vCPUs (AMD EPYC).", "r²SCAN+rVV10 climbing elastic band in our DFT code, with a search for lower electronic states at its top, 2 runs (81 atoms): 2,980 to 3,036 s each on 16 vCPUs (AMD EPYC).", "single points in our DFT code, with searches for lower electronic states, by r²SCAN+rVV10, rev-vdW-DF2, RPBE, 5 runs (1 to 81 atoms): 139 to 3,689 s each on 16 vCPUs (AMD EPYC, Intel Xeon).", "HSE06+rVV10 single point in our DFT code, started from r²SCAN+rVV10's, with searches for lower electronic states, 5 runs (1 to 81 atoms): 32 to 139 s each on one H200.", "single points in our DFT code, with searches for lower electronic states, by r²SCAN+rVV10 (80 atoms): 937 s on 16 vCPUs (AMD EPYC).", "r²SCAN+rVV10 relaxation of the solid metal in our DFT code (1 atoms): 9 s on 8 vCPUs (AMD EPYC)."]}